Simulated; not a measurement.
{"subject": "A step of wet etching: the Sn–O bond of Sn(OH)₃–OSn(OH)₃, attacked in water by HF₂⁻ with NH₄⁺, with 3 further water molecules", "context": "The cluster is a free molecule that stands for one site of SnO₂, with no lattice to hold it. A metal starts with at most four neighbours here, fewer than it has in many solids, and so may react far more easily than its film. Its levels include its uptake of water, which is taken to be fast, so they aren't like for like with a nonmetal's. It can take up only the case's own few waters, which it shares with any second metal, so it may still have too few. The etchant is met in buffered HF. Clusters and etchants are crossed systematically, so this needn't be a workable etch, and one step's rate isn't a film's etch rate.", "cluster_smiles": "[OH][Sn]([OH])([OH])[O:2][Sn:1]([OH])([OH])[OH]", "etchant_smiles": "[F-:3].F.[NH4+]", "numbered_atoms": "1 is the centre, 2 leaves it, and 3 or an atom like it attacks. Protons on N, O, S and halogens are free to move, so the names are of the starting forms.", "total_charge": 0, "method": {"search": "A learned potential (OrbMol-v2), with a correction for the solvent that we fitted to DFT, searched at random for the complexes, intermediates and saddles, with protons passing directly or by way of the other molecules. It kept only paths on which the named etchant breaks the named bond, though a water may bind the centre too, and which leave the cluster's other bonds whole. So an attack by another of the molecules, on another bond or on a capping group may be faster. It also left out structures with a further bridge to a metal, which can be much lower. Most of that search ran on a quicker network that we taught to copy the potential, which then refined the lowest. A second search tried more of the waters on each metal, and other ways of sharing them and their protons, at the minima and saddles of the likelier paths, and a third did so again at those that then seemed to decide the barrier. DFT converged those that seemed clearly lower, and ωB97M-V chose among them. B3LYP-D4 binds each of a metal's ligands about 10 kJ/mol more weakly than ωB97M-V. That, and its liking for H₃O⁺, were then allowed for in choosing those forms, the paths and the side wells. All structures are closed shells, so no path by way of radicals, or of the solid's own electrons and holes, was searched.", "structures_and_vibrations": "B3LYP-D4 in PySCF, in a C-PCM continuum of water with SMD's radii (but at least 2 Å for metals), then converged the lowest candidates, followed each saddle downhill to both its ends by relaxations in short steps, and gave the vibrations, by differences of its forces. Its basis is def2-SVP on H to F, and def2-TZVP on heavier atoms without the main groups' f functions, with diffuse functions on N, chalcogens and halogens. Every structure, vibration and energy here is from DFT or beyond. ", "energies": "Final energies are single points by PySCF, in the def2-TZVPD basis with density fitting, in SMD's continuum of water at 25 °C, with SMD18's radii for Br and I and at least 2 Å for each metal. Elements past Kr have def2's scalar-relativistic core potentials, and there is no other relativity, no spin–orbit coupling and no counterpoise correction. The second continuum is C-PCM, with 1.2 times the van der Waals radii (1.32 Å for H, and at least 2.4 Å for metals) and no surface tensions. The values in a vacuum are on the same structures. There most ions with two or more negative charges don't bind their last electrons, which only the basis holds in. CCSD(T) is a composite estimate of its basis limit in a vacuum, with ωB97M-V's solvation energy added: Hartree–Fock in quadruple zeta, MP2's correlation extrapolated from triple and quadruple zeta (both by PySCF), and Psi4's DLPNO-CCSD(T) less its local MP2 in triple zeta, with its normal cut-offs, but for a tight one on pairs and looser ones on triples. The bases are jun-cc-pV(n+d)Z for H, B to F and Al to Cl, cc-pwCVnZ for the d block, and aug-cc-pwCVnZ less its highest diffuse shell for the heavier p block, with core potentials from Cu on. The d block's outer cores and the heavier p block's d shells are correlated, and other cores are frozen. On 14 small reactions of ours, the local approximation was 0.014 eV (0.6% of their mean size) from canonical CCSD(T) on average, and at most 0.04 eV (3%), and bound every complex a little too weakly.", "charges_and_bond_orders": "Charges, Wiberg's bond orders (both in intrinsic atomic orbitals) and frontier levels are ωB97M-V's in SMD. Atoms are numbered by their lines in that point's own structure, and angles are in degrees.", "free_energies": "A free energy adds to each method's energy the zero-point and thermal terms of a rigid rotor and harmonic oscillator, with Grimme's free-rotor entropy for soft modes, at 1 mol/L. Each state is the lowest arrangement that was found for it, with no symmetry number or entropy of conformers, so values are for one bond. Changes of conformer and of hydrogen bonds, the moves of protons away from an intermediate's centre or within the reactants' and products' complexes, and a metal's uptake of water are all taken to be fast.", "barriers_and_rates": "The barrier is the largest rise in free energy along the path, from the separate reactants, their complex, or any intermediate that is reached before that rise's top. B3LYP-D4, with estimated thermal terms, judges which minima off the path are so reached. But where such a minimum seemed deep enough to raise the barrier, and its way in lay within about 30 kJ/mol of that top, ωB97M-V at 25 °C settles it for all methods. Every method's barrier is along the path that is lowest by ωB97M-V, which needn't be its own lowest. Rates are Eyring's, with no tunnelling or recrossing. The continuum is that of pure water at 25 °C at every temperature, which is a rough stand-in for a hot or concentrated bath, and its own entropy is counted in the energy. Bringing molecules together costs a gas's entropy here, so a barrier from the separate reactants probably grows too fast with temperature, by roughly 15 kJ/mol in 100 K, and these rates give no reliable activation energy."}, "known_errors": "These calculations missed their check against measurements, in every method. On 31 measured rates of molecules in water, ωB97M-V's barriers are 13 kJ/mol (17%) off on average, which is over a hundredfold in rate. It orders 49 of 53 clearly different pairs of molecules' rates rightly, but its differences are about as far off as the measured ones are large. Against 19 etch rates of Si, Ge and their compounds, each taken as one site's barrier, it's 27 kJ/mol (30%) off, and orders only 16 of 21 clear pairs rightly, so it doesn't predict selectivities. Its 22 activation energies are 30 kJ/mol (51%) too low on average. No molecule tested an oxidation, fluoride's attack on Si, or any bond of Si or Ge but Si–O, and nothing tested HfO₂, ZrO₂, a low-k film or any III–V compound but AlN. For metals, ωB97M-V's barriers are 15 kJ/mol (29%) too low on average for eight exchanges on dissolved Al and Ga. Against nine etch rates of metals' oxides they are 44 (54%) too low, and order only 8 of 14 clear pairs rightly. In our own tests, three new searches in place of the one, with an earlier and less thorough way of following them up, moved 102 barriers by 4 kJ/mol (6%) on average, 13 of them by over 10, and by at most 26. Converging and vibrating the structures again in a triple-zeta basis on every atom moved 21 smaller cases' barriers by 1.2 kJ/mol (1.4%) on average, and by at most 4. The forces leave out the grid's response. Adding it, on a finer grid, moved 34 structures' free energies by 0.3 kJ/mol on average (0.4% of a typical barrier), and by at most 3.", "separate_reactants": {"about": "The zero of every level is the cluster alone at 1 mol/L, and the etchant together with its waters at 1 mol/L, each in the continuum. That leaves out the coming together of HF₂⁻ and NH₄⁺ from a dilute bath, whose free energy is +11 kJ/mol by ωB97M-V at 1 mol/L, from three waters round each. Its metal has taken up no more water there, so the other levels include any that it then binds.", "cluster": {"centre": "Sn6", "centre's_charge": 2.04, "centre's_neighbours": [{"atoms": "Sn6–O5", "group": "O(Sn), which leaves", "length_ang": 1.967, "bond_order": 0.71, "charge": -1.03, "hydrogen_bonds_accepted": 0}, {"atoms": "Sn6–O7", "group": "OH", "length_ang": 1.975, "bond_order": 0.72, "charge": -0.91, "hydrogen_bonds_accepted": 0, "angle_from_the_leaving_atom": 105}, {"atoms": "Sn6–O8", "group": "OH", "length_ang": 1.995, "bond_order": 0.66, "charge": -0.9, "hydrogen_bonds_accepted": 1, "angle_from_the_leaving_atom": 103}, {"atoms": "Sn6–O9", "group": "OH", "length_ang": 1.979, "bond_order": 0.71, "charge": -0.91, "hydrogen_bonds_accepted": 0, "angle_from_the_leaving_atom": 114}], "highest_filled_eV": -11.376, "lowest_empty_eV": -0.592}, "etchant_with_its_waters": {"molecules": "HF₂⁻ + NH₄⁺ + 3 H₂O", "highest_filled_eV": -11.541}}, "mechanism": "binding first: the metal takes a new group, beside its waters or in place of one, and the bond breaks afterwards", "lowest_path_found": [{"point": "the reactants' complex", "molecules": "Sn₂H₁₂O₁₀ + HF₂⁻ + NH₄⁺", "free_energy_at_25_C_kJ_per_mol": {"ωB97M-V": -87.9, "PBE0-D3(BJ)": -76.1, "r²SCAN-D4": -100.2, "LC-ωPBE-D3(BJ)": -87.4, "ωB97M-V in C-PCM": -97.2}, "energy_without_thermal_terms_by_ωB97M-V_kJ_per_mol": -167.6, "centre": "Sn6", "centre's_charge": 1.99, "centre's_neighbours": [{"atoms": "Sn6–O5", "group": "OH(Sn), which leaves", "length_ang": 2.136, "bond_order": 0.4, "charge": -0.86, "hydrogen_bonds_accepted": 0}, {"atoms": "Sn6–O7", "group": "OH", "length_ang": 2.029, "bond_order": 0.62, "charge": -0.95, "hydrogen_bonds_accepted": 0, "angle_from_the_leaving_atom": 173}, {"atoms": "Sn6–O8", "group": "OH", "length_ang": 2.018, "bond_order": 0.6, "charge": -0.88, "hydrogen_bonds_accepted": 1, "angle_from_the_leaving_atom": 85}, {"atoms": "Sn6–O9", "group": "OH", "length_ang": 1.999, "bond_order": 0.67, "charge": -0.93, "hydrogen_bonds_accepted": 0, "angle_from_the_leaving_atom": 85}, {"atoms": "Sn6–O14", "group": "OH", "length_ang": 2.025, "bond_order": 0.57, "charge": -0.86, "hydrogen_bonds_accepted": 2, "angle_from_the_leaving_atom": 82}]}, {"point": "saddle 1", "what": "Between the two ends of its descents, Sn6–F10 forms and H30 moves from F10 to F11.", "unstable_mode_per_cm": "75i", "that_mode_mostly_changes": ["Sn6–F10"], "free_energy_at_25_C_kJ_per_mol": {"ωB97M-V": -79.0, "PBE0-D3(BJ)": -57.8, "r²SCAN-D4": -92.5, "LC-ωPBE-D3(BJ)": -69.9, "ωB97M-V in C-PCM": -89.8}, "energy_without_thermal_terms_by_ωB97M-V_kJ_per_mol": -169.0, "centre": "Sn6", "centre's_charge": 1.96, "centre's_neighbours": [{"atoms": "Sn6–O5", "group": "OH(Sn), which leaves", "length_ang": 2.178, "bond_order": 0.36, "charge": -0.86, "hydrogen_bonds_accepted": 0}, {"atoms": "Sn6–O7", "group": "OH", "length_ang": 2.041, "bond_order": 0.55, "charge": -0.86, "hydrogen_bonds_accepted": 2, "angle_from_the_leaving_atom": 79}, {"atoms": "Sn6–O8", "group": "OH", "length_ang": 2.023, "bond_order": 0.63, "charge": -0.95, "hydrogen_bonds_accepted": 0, "angle_from_the_leaving_atom": 176}, {"atoms": "Sn6–O9", "group": "OH", "length_ang": 2.013, "bond_order": 0.63, "charge": -0.96, "hydrogen_bonds_accepted": 0, "angle_from_the_leaving_atom": 83}, {"atoms": "Sn6–F10", "group": "FH", "length_ang": 2.55, "bond_order": 0.14, "charge": -0.58, "hydrogen_bonds_accepted": 0, "angle_from_the_leaving_atom": 109}, {"atoms": "Sn6–O15", "group": "OH", "length_ang": 2.033, "bond_order": 0.58, "charge": -0.88, "hydrogen_bonds_accepted": 1, "angle_from_the_leaving_atom": 81}], "other_changing_bonds": [{"atoms": "F10–H30", "length_ang": 1.095, "bond_order": 0.45}, {"atoms": "F11–H30", "length_ang": 1.197, "bond_order": 0.36}]}, {"point": "intermediate 1", "what": "an intermediate with the bond whole, and a new group other than water on the metal", "molecules": "Sn₂H₁₂O₁₀F⁻ + HF + NH₄⁺", "free_energy_at_25_C_kJ_per_mol": {"ωB97M-V": -126.0, "PBE0-D3(BJ)": -107.7, "r²SCAN-D4": -141.0, "LC-ωPBE-D3(BJ)": -123.1, "ωB97M-V in C-PCM": -141.1}, "energy_without_thermal_terms_by_ωB97M-V_kJ_per_mol": -209.0, "centre": "Sn6", "centre's_charge": 2.0, "centre's_neighbours": [{"atoms": "Sn6–O5", "group": "OH(Sn), which leaves", "length_ang": 2.113, "bond_order": 0.43, "charge": -0.85, "hydrogen_bonds_accepted": 0}, {"atoms": "Sn6–O7", "group": "OH", "length_ang": 2.021, "bond_order": 0.62, "charge": -0.96, "hydrogen_bonds_accepted": 0, "angle_from_the_leaving_atom": 172}, {"atoms": "Sn6–O8", "group": "OH", "length_ang": 2.061, "bond_order": 0.5, "charge": -0.87, "hydrogen_bonds_accepted": 2, "angle_from_the_leaving_atom": 83}, {"atoms": "Sn6–O9", "group": "OH₂", "length_ang": 2.178, "bond_order": 0.36, "charge": -0.74, "hydrogen_bonds_accepted": 0, "angle_from_the_leaving_atom": 87}, {"atoms": "Sn6–F11", "group": "F", "length_ang": 2.015, "bond_order": 0.46, "charge": -0.68, "hydrogen_bonds_accepted": 0, "angle_from_the_leaving_atom": 86}, {"atoms": "Sn6–O15", "group": "OH", "length_ang": 2.077, "bond_order": 0.49, "charge": -0.83, "hydrogen_bonds_accepted": 1, "angle_from_the_leaving_atom": 92}]}, {"point": "saddle 2", "what": "Between the two ends of its descents, Sn6–F11 forms.", "unstable_mode_per_cm": "90i", "that_mode_mostly_changes": ["Sn6–F11"], "free_energy_at_25_C_kJ_per_mol": {"ωB97M-V": -88.2, "PBE0-D3(BJ)": -70.9, "r²SCAN-D4": -101.7, "LC-ωPBE-D3(BJ)": -84.2, "ωB97M-V in C-PCM": -102.2}, "energy_without_thermal_terms_by_ωB97M-V_kJ_per_mol": -177.3, "centre": "Sn6", "centre's_charge": 2.0, "centre's_neighbours": [{"atoms": "Sn6–O5", "group": "OH(Sn), which leaves", "length_ang": 2.061, "bond_order": 0.48, "charge": -0.86, "hydrogen_bonds_accepted": 0}, {"atoms": "Sn6–O7", "group": "OH", "length_ang": 2.057, "bond_order": 0.53, "charge": -0.88, "hydrogen_bonds_accepted": 1, "angle_from_the_leaving_atom": 87}, {"atoms": "Sn6–O8", "group": "OH", "length_ang": 1.995, "bond_order": 0.68, "charge": -0.95, "hydrogen_bonds_accepted": 0, "angle_from_the_leaving_atom": 136}, {"atoms": "Sn6–O9", "group": "OH", "length_ang": 1.993, "bond_order": 0.68, "charge": -0.94, "hydrogen_bonds_accepted": 0, "angle_from_the_leaving_atom": 109}, {"atoms": "Sn6–F10", "group": "F", "length_ang": 2.046, "bond_order": 0.43, "charge": -0.67, "hydrogen_bonds_accepted": 1, "angle_from_the_leaving_atom": 82}, {"atoms": "Sn6–F11", "group": "F", "length_ang": 3.033, "bond_order": 0.05, "charge": -0.67, "hydrogen_bonds_accepted": 3, "angle_from_the_leaving_atom": 76}]}, {"point": "intermediate 2", "what": "an intermediate with the bond whole, and a new group other than water on the metal", "molecules": "Sn₂H₁₁O₉F₂⁻ + NH₄⁺ + H₂O", "free_energy_at_25_C_kJ_per_mol": {"ωB97M-V": -149.9, "PBE0-D3(BJ)": -126.3, "r²SCAN-D4": -162.5, "LC-ωPBE-D3(BJ)": -144.6, "ωB97M-V in C-PCM": -164.3}, "energy_without_thermal_terms_by_ωB97M-V_kJ_per_mol": -241.9, "centre": "Sn6", "centre's_charge": 2.03, "centre's_neighbours": [{"atoms": "Sn6–O5", "group": "OH(Sn), which leaves", "length_ang": 2.101, "bond_order": 0.44, "charge": -0.87, "hydrogen_bonds_accepted": 0}, {"atoms": "Sn6–O7", "group": "OH", "length_ang": 2.037, "bond_order": 0.57, "charge": -0.91, "hydrogen_bonds_accepted": 1, "angle_from_the_leaving_atom": 92}, {"atoms": "Sn6–O8", "group": "OH", "length_ang": 2.054, "bond_order": 0.51, "charge": -0.87, "hydrogen_bonds_accepted": 2, "angle_from_the_leaving_atom": 86}, {"atoms": "Sn6–O9", "group": "OH₂", "length_ang": 2.171, "bond_order": 0.37, "charge": -0.74, "hydrogen_bonds_accepted": 0, "angle_from_the_leaving_atom": 86}, {"atoms": "Sn6–F10", "group": "F", "length_ang": 2.011, "bond_order": 0.47, "charge": -0.68, "hydrogen_bonds_accepted": 0, "angle_from_the_leaving_atom": 91}, {"atoms": "Sn6–F11", "group": "F", "length_ang": 2.009, "bond_order": 0.47, "charge": -0.68, "hydrogen_bonds_accepted": 0, "angle_from_the_leaving_atom": 172}]}, {"point": "saddle 3", "what": "Between the two ends of its descents, Sn6–O5 breaks.", "unstable_mode_per_cm": "94i", "that_mode_mostly_changes": ["O5–Sn6"], "free_energy_at_25_C_kJ_per_mol": {"ωB97M-V": -100.2, "PBE0-D3(BJ)": -79.3, "r²SCAN-D4": -108.8, "LC-ωPBE-D3(BJ)": -91.6, "ωB97M-V in C-PCM": -115.3}, "energy_without_thermal_terms_by_ωB97M-V_kJ_per_mol": -186.7, "centre": "Sn6", "centre's_charge": 2.03, "centre's_neighbours": [{"atoms": "Sn6–O5", "group": "OH(Sn), which leaves", "length_ang": 3.183, "bond_order": 0.04, "charge": -0.9, "hydrogen_bonds_accepted": 1}, {"atoms": "Sn6–O7", "group": "OH", "length_ang": 2.01, "bond_order": 0.61, "charge": -0.87, "hydrogen_bonds_accepted": 1, "angle_from_the_leaving_atom": 75}, {"atoms": "Sn6–O8", "group": "OH", "length_ang": 1.999, "bond_order": 0.65, "charge": -0.91, "hydrogen_bonds_accepted": 1, "angle_from_the_leaving_atom": 61}, {"atoms": "Sn6–O9", "group": "OH", "length_ang": 1.99, "bond_order": 0.68, "charge": -0.93, "hydrogen_bonds_accepted": 0, "angle_from_the_leaving_atom": 174}, {"atoms": "Sn6–F10", "group": "F", "length_ang": 2.033, "bond_order": 0.44, "charge": -0.67, "hydrogen_bonds_accepted": 1, "angle_from_the_leaving_atom": 88}, {"atoms": "Sn6–F11", "group": "F", "length_ang": 2.043, "bond_order": 0.41, "charge": -0.64, "hydrogen_bonds_accepted": 1, "angle_from_the_leaving_atom": 83}]}, {"point": "the products' complex", "molecules": "SnH₈O₆ + SnH₅O₄F₂⁻ + NH₄⁺", "free_energy_at_25_C_kJ_per_mol": {"ωB97M-V": -123.0, "PBE0-D3(BJ)": -102.2, "r²SCAN-D4": -138.9, "LC-ωPBE-D3(BJ)": -119.4, "ωB97M-V in C-PCM": -134.5}, "energy_without_thermal_terms_by_ωB97M-V_kJ_per_mol": -208.1, "centre": "Sn6", "centre's_charge": 2.02, "centre's_neighbours": [{"atoms": "Sn6–O5", "group": "OH(Sn), which leaves", "length_ang": 3.959, "bond_order": 0, "charge": -0.87, "hydrogen_bonds_accepted": 1}, {"atoms": "Sn6–O7", "group": "OH", "length_ang": 2.059, "bond_order": 0.52, "charge": -0.89, "hydrogen_bonds_accepted": 1}, {"atoms": "Sn6–O8", "group": "OH", "length_ang": 2.029, "bond_order": 0.6, "charge": -0.97, "hydrogen_bonds_accepted": 0}, {"atoms": "Sn6–O9", "group": "OH", "length_ang": 2.078, "bond_order": 0.48, "charge": -0.86, "hydrogen_bonds_accepted": 2}, {"atoms": "Sn6–F10", "group": "F", "length_ang": 2.029, "bond_order": 0.45, "charge": -0.69, "hydrogen_bonds_accepted": 0}, {"atoms": "Sn6–F11", "group": "F", "length_ang": 2.016, "bond_order": 0.46, "charge": -0.69, "hydrogen_bonds_accepted": 0}, {"atoms": "Sn6–O13", "group": "OH₂", "length_ang": 2.181, "bond_order": 0.34, "charge": -0.75, "hydrogen_bonds_accepted": 0}]}], "barrier": {"at_25_C_kJ_per_mol": {"ωB97M-V": 49.7, "PBE0-D3(BJ)": 46.9, "r²SCAN-D4": 53.7, "LC-ωPBE-D3(BJ)": 52.9, "ωB97M-V in C-PCM": 49.0}, "range_over_the_methods_kJ_per_mol": 6.8, "that_range_as_percent_of_ωB97M-V's_barrier": 14, "by_ωB97M-V_it_runs": "from intermediate 2 to saddle 3", "its_parts_by_ωB97M-V_kJ_per_mol": {"energy_in_a_vacuum": 36.3, "the_continuum": 18.8, "zero_point_energy": -2.7, "thermal_enthalpy": 1.1, "minus_T_times_entropy": -3.9}, "the_same_rise_by_the_structures'_B3LYP-D4_kJ_per_mol": 55.0}, "rates": [{"celsius": 25, "barrier_by_ωB97M-V_kJ_per_mol": 49.7, "log10_of_the_rate_per_second_with_1_mol_per_L_of_etchant_with_its_parts_together": {"ωB97M-V": 4.1, "PBE0-D3(BJ)": 4.6, "r²SCAN-D4": 3.4, "LC-ωPBE-D3(BJ)": 3.5, "ωB97M-V in C-PCM": 4.2}}, {"celsius": 80, "barrier_by_ωB97M-V_kJ_per_mol": 49.2, "log10_of_the_rate_per_second_with_1_mol_per_L_of_etchant_with_its_parts_together": {"ωB97M-V": 5.6, "PBE0-D3(BJ)": 6.0, "r²SCAN-D4": 5.0, "LC-ωPBE-D3(BJ)": 5.1, "ωB97M-V in C-PCM": 5.7}}], "net_reaction": {"about": "That bond's reaction with the neutral reagent, between separate molecules in the continuum with no explicit water, each at 1 mol/L but for water, which is pure. Against eight measured equilibria, ωB97M-V's net reactions are 28 kJ/mol (109%) too favourable for the four in which HF replaces a borate's OH, and 6 (47%) off on average for the rest. Against the NBS tables (Wagman et al., J. Phys. Chem. Ref. Data 11, Suppl. 2, 1982), ωB97M-V in SMD hydrates a lone HF 14 kJ/mol (43%) too weakly, and a water 4 kJ/mol (16%) too strongly, which by itself makes the side with HF too high.", "smiles": "F + [OH][Sn]([OH])([OH])[O][Sn]([OH])([OH])[OH] >> [OH][Sn]([OH])([OH])[F] + [OH][Sn]([OH])([OH])[OH]", "free_energy_at_25_C_kJ_per_mol": {"ωB97M-V": -36.4, "PBE0-D3(BJ)": -34.4, "r²SCAN-D4": -37.4, "LC-ωPBE-D3(BJ)": -36.9, "CCSD(T)": -28.8, "ωB97M-V in C-PCM": -29.8}, "energy_without_thermal_terms_by_ωB97M-V_kJ_per_mol": -13.9}, "other_saddles_or_held_points": {"about": "These are the structures' own B3LYP-D4 energies, with no thermal terms, above the reactants' complex. None is on the paths above.", "list": [{"between": ["intermediate 2", "an intermediate with the bond whole, and a new group other than water on the metal"], "is_a_saddle": true, "energy_kJ_per_mol": -3.9, "changing_bonds_ang": ["O–H 1.39", "O–H 1.28", "O–H 1.09", "O–H 1.16"]}, {"between": ["the products' complex", "intermediate 1"], "is_a_saddle": true, "energy_kJ_per_mol": 14.4, "changing_bonds_ang": ["O–H 1.29", "O–Sn 3.10", "F–H 1.08"]}, {"between": ["intermediate 2", "an intermediate with the bond whole, and a new group other than water on the metal"], "is_a_saddle": true, "energy_kJ_per_mol": 16.0, "changing_bonds_ang": ["O–H 1.25", "O–H 1.57", "O–H 1.02", "O–H 1.18"]}, {"between": ["the products' complex", "an intermediate with the bond whole, and a new group other than water on the metal"], "is_a_saddle": false, "energy_kJ_per_mol": 19.7, "changing_bonds_ang": ["O–Sn 3.65"]}, {"between": ["an intermediate with the bond whole, and a new group other than water on the metal", "a side reaction's product"], "is_a_saddle": false, "energy_kJ_per_mol": 30.3, "changing_bonds_ang": ["Sn–O 3.65"]}, {"between": ["intermediate 1", "an intermediate with the bond whole, and a new group other than water on the metal"], "is_a_saddle": true, "energy_kJ_per_mol": 31.6, "changing_bonds_ang": ["O–H 1.23", "F–H 1.42", "O–H 1.19", "O–H 1.04"]}, {"between": ["an intermediate with the bond whole, and a new group other than water on the metal", "an intermediate with the bond whole, and a new group other than water on the metal"], "is_a_saddle": true, "energy_kJ_per_mol": 38.0, "changing_bonds_ang": ["Sn–F 2.98", "F–H 1.04", "O–H 1.35"]}, {"between": ["intermediate 2", "an intermediate with the bond whole, and a new group other than water on the metal"], "is_a_saddle": true, "energy_kJ_per_mol": 44.2, "changing_bonds_ang": ["Sn–F 3.13", "F–H 1.01", "O–H 1.44"]}, {"between": ["an intermediate with the bond whole, and a new group other than water on the metal", "an intermediate with the bond whole, and a new group other than water on the metal"], "is_a_saddle": true, "energy_kJ_per_mol": 74.9, "changing_bonds_ang": ["Sn–F 3.04"]}]}, "starts_in_the_search": 9100, "series": ["M(OH)₃–OM(OH)₃, in which what changes is the element M", "Sn(OH)₃ bound to a metal through O, in which what changes is the group that leaves", "Sn(OH)₃–OSn(OH)₃ with each etchant"], "structures_ang": {"the separate cluster": ["O -0.421 2.334 -2.634", "Sn 0.180 0.632 -1.827", "O -1.184 -0.805 -1.900", "O 1.748 0.266 -2.974", "O 0.705 0.895 0.064", "Sn 0.072 -0.106 1.635", "O -0.636 1.274 2.857", "O -1.339 -1.302 0.886", "O 1.493 -1.067 2.622", "H -1.204 2.687 -2.177", "H -1.347 -1.128 -0.982", "H 2.152 -0.593 -2.761", "H -0.697 0.946 3.771", "H -1.331 -2.187 1.290", "H 1.810 -1.846 2.132"], "the reactants' complex": ["O 2.872 -1.337 -1.327", "Sn 1.769 0.114 -0.449", "O 2.495 -0.289 1.418", "O 0.649 0.393 -2.302", "O 0.241 -1.308 -0.006", "Sn -1.894 -1.303 -0.060", "O -3.912 -1.114 0.052", "O -1.673 -0.755 -1.989", "O -1.724 -3.242 0.394", "F -0.124 3.641 -0.942", "F 0.358 2.863 -3.033", "N 0.397 -0.650 3.148", "O 2.980 1.651 -0.957", "O -1.643 0.142 1.337", "O 0.403 1.554 0.467", "H 0.113 3.285 -2.008", "H 3.127 0.393 1.697", "H 0.559 1.338 -2.617", "H -4.357 -1.714 -0.568", "H -2.491 -0.388 -2.363", "H -2.604 -3.642 0.497", "H 0.595 -2.203 -0.139", "H 0.316 -1.638 3.409", "H -0.443 -0.365 2.600", "H 0.466 -0.085 4.000", "H 1.254 -0.507 2.542", "H 2.666 -1.403 -2.272", "H 2.643 2.497 -0.625", "H -0.281 0.000 -2.260", "H -2.482 0.549 1.608", "H -0.444 1.158 0.824", "H 0.169 2.364 -0.075"], "saddle 1": ["O -1.236 -0.682 -1.248", "Sn -1.607 -0.706 0.932", "O -3.522 -0.972 0.346", "O -1.853 -0.382 2.914", "O 0.428 -0.159 1.041", "Sn 1.642 1.233 -0.113", "O 1.371 -0.271 -1.466", "O 2.876 2.449 -1.158", "O 3.107 0.624 1.126", "F 0.176 2.298 -1.907", "F -2.048 1.746 -1.947", "N 1.502 -2.787 -0.206", "O -1.911 1.484 0.712", "O -0.992 -2.650 0.966", "O 0.501 2.574 0.903", "H -0.257 -0.608 -1.462", "H -4.119 -0.826 1.097", "H -1.849 -1.225 3.394", "H 1.711 -0.040 -2.345", "H 2.372 2.908 -1.849", "H -1.671 -3.242 0.604", "H 0.680 -0.103 1.978", "H 0.544 -2.823 0.238", "H -2.164 1.698 -0.220", "H 1.576 -1.896 -0.746", "H 1.639 -3.590 -0.826", "H -1.044 1.982 0.853", "H 3.915 1.140 0.974", "H 2.220 -2.802 0.525", "H -0.892 2.057 -1.946", "H 0.552 3.455 0.499", "H -1.646 0.118 -1.665"], "intermediate 1": ["O 0.603 0.119 2.624", "Sn 0.481 1.657 1.274", "O -0.346 2.988 2.579", "O 2.459 2.094 1.456", "O 0.941 0.147 -0.208", "Sn 0.051 -0.542 -1.997", "O -0.908 -0.955 -3.727", "O -1.541 -0.918 -0.743", "O -0.637 1.502 -2.303", "F 1.706 -3.291 0.301", "F 1.737 0.081 -2.906", "N -0.521 -2.165 1.603", "O 0.184 2.878 -0.376", "O -1.647 1.047 0.924", "O 0.851 -2.441 -1.738", "H 0.267 0.413 3.485", "H 0.354 3.448 3.069", "H 2.709 2.780 0.817", "H -0.919 -1.911 -3.887", "H -2.343 -1.165 -1.231", "H -1.603 1.574 -2.378", "H 1.907 0.056 -0.252", "H -0.132 -1.311 2.088", "H 0.268 -2.757 1.293", "H -1.138 -2.690 2.228", "H -1.039 -1.846 0.758", "H -0.387 3.629 -0.149", "H -0.341 2.139 -1.524", "H -1.726 0.277 0.264", "H -2.077 0.748 1.741", "H 1.444 -2.691 -2.465", "H 1.345 -2.894 -0.620"], "saddle 2": ["O 3.205 -0.498 1.804", "Sn 1.429 0.127 1.068", "O 0.405 -1.302 2.377", "O 1.048 1.655 2.366", "O -0.537 0.352 0.280", "Sn -2.087 -0.822 -0.403", "O -1.501 -2.216 0.991", "O -2.343 -2.144 -1.874", "O -3.746 -0.389 0.613", "F -2.347 0.746 -1.693", "F 0.207 -1.503 -2.267", "N 0.347 1.151 -2.599", "O -0.899 2.915 0.931", "O 2.045 1.386 -0.403", "O 1.621 -1.546 -0.296", "H 3.471 0.066 2.548", "H 0.989 -1.991 2.736", "H 0.675 1.325 3.199", "H -1.346 -3.084 0.585", "H -1.462 -2.158 -2.310", "H -4.220 0.354 0.205", "H -0.799 1.312 0.357", "H 1.002 1.386 -1.813", "H 0.346 0.108 -2.686", "H -0.616 1.427 -2.354", "H 0.639 1.602 -3.470", "H -0.507 3.560 0.324", "H -0.171 2.672 1.558", "H -0.366 -1.771 1.866", "H 2.981 1.244 -0.615", "H 1.525 -2.416 0.127", "H 1.009 -1.549 -1.151"], "intermediate 2": ["O 2.814 -0.352 1.678", "Sn 0.783 -0.285 1.811", "O 0.613 1.764 1.719", "O 0.570 -0.437 3.832", "O 0.747 -0.342 -0.322", "Sn -0.530 -1.124 -1.796", "O -0.100 0.394 -3.085", "O -2.011 -0.064 -0.846", "O -0.897 -2.751 -0.407", "F 0.962 -2.270 -2.504", "F -1.831 -2.053 -3.013", "N -0.981 2.538 -0.373", "O 1.784 1.761 -1.724", "O 0.477 -2.328 1.634", "O -1.464 -0.112 1.685", "H 3.207 -0.308 2.563", "H 1.498 2.157 1.648", "H 0.529 0.447 4.230", "H 0.197 0.050 -3.943", "H -2.903 -0.258 -1.174", "H -0.693 -3.624 -0.781", "H 1.241 0.432 -0.696", "H -0.345 2.307 0.443", "H -1.478 1.664 -0.651", "H -1.658 3.259 -0.108", "H -0.417 2.875 -1.160", "H 2.674 1.610 -2.075", "H 1.167 1.368 -2.394", "H -0.337 -2.652 0.482", "H 0.094 -2.699 2.445", "H -1.914 -0.834 2.153", "H -1.799 -0.134 0.729"], "saddle 3": ["O 1.681 0.062 0.669", "Sn -0.038 0.893 1.830", "O 0.420 2.737 1.041", "O 1.206 0.986 3.433", "O -1.116 0.460 0.170", "Sn -0.912 -2.339 -1.332", "O 0.989 -1.719 -1.120", "O -2.711 -1.688 -0.756", "O -0.984 -4.108 -2.239", "F -1.013 -1.315 -3.085", "F -0.715 -3.049 0.573", "N -0.318 1.348 -2.255", "O -1.681 1.364 2.926", "O -0.285 -1.273 2.421", "O 2.125 2.217 -0.928", "H 2.057 0.771 0.086", "H 0.764 3.325 1.732", "H 2.123 0.822 3.166", "H 1.390 -0.658 0.024", "H -3.150 -1.217 -1.484", "H -0.974 -4.835 -1.595", "H -1.907 -0.095 0.281", "H 0.660 1.652 -2.117", "H -0.706 1.061 -1.312", "H -0.864 2.117 -2.653", "H -0.372 0.526 -2.875", "H -1.455 1.451 3.865", "H 1.547 2.617 -0.218", "H 0.442 -1.598 2.977", "H -0.431 -1.955 1.710", "H 1.309 -1.328 -1.950", "H 2.919 2.769 -0.984"], "the products' complex": ["O -1.900 0.121 2.470", "Sn -0.796 -1.374 1.589", "O -2.275 -2.757 1.450", "O -1.753 -0.643 -0.240", "O 0.798 -0.068 1.384", "Sn 1.186 0.678 -2.485", "O 0.721 -1.297 -2.134", "O 1.718 2.605 -2.834", "O -0.541 1.212 -1.461", "F 2.944 0.024 -3.258", "F 0.281 0.635 -4.286", "N -1.248 2.427 1.039", "O 2.151 0.774 -0.532", "O 0.046 -2.342 3.166", "O 0.380 -2.508 0.088", "H -1.700 0.188 3.417", "H -2.081 -3.509 2.031", "H -1.985 -1.354 -0.859", "H 1.271 -1.869 -2.692", "H -0.900 2.070 0.121", "H -1.259 0.082 -0.784", "H 0.782 0.606 2.081", "H 0.545 -1.996 -0.796", "H 2.121 2.988 -2.039", "H -1.529 1.606 1.642", "H -2.052 3.044 0.884", "H 1.580 0.397 0.263", "H 3.016 0.333 -0.498", "H 0.888 -1.924 3.405", "H -0.505 2.958 1.504", "H 1.254 -2.776 0.418", "H -1.157 1.671 -2.053"]}, "run_times": ["search by a learned potential (OrbMol-v2) plus a model of solvation (32 atoms): 911 s on 32 vCPUs (AMD EPYC).", "convergence of saddles, with the descents to their ends, by B3LYP-D4 in C-PCM water, in PySCF, 28 runs (32 atoms): 183 to 2,539 s each on 16 vCPUs (AMD EPYC, Intel Xeon).", "relaxation of the lowest candidates by B3LYP-D4 in C-PCM water, in PySCF, 8 runs (32 atoms): 423 to 1,054 s each on 16 vCPUs (AMD EPYC, Intel Xeon).", "search by a learned potential (OrbMol-v2) plus a model of solvation, 5 runs (15 to 32 atoms): 139 to 3,261 s each on 16 vCPUs (AMD EPYC, Intel Xeon).", "vibrations by B3LYP-D4 in C-PCM water, in PySCF, 9 runs (32 atoms): 1,229 to 2,265 s each on 32 vCPUs (AMD EPYC, Intel Xeon).", "def2-TZVPD single points in PySCF, in four functionals in SMD water, and in ωB97M-V also in C-PCM and a vacuum, 22 runs (32 atoms): 1,007 to 1,869 s each on 8 vCPUs (AMD EPYC, Intel Xeon).", "relaxation of the lowest candidates by B3LYP-D4 in C-PCM water, in PySCF (15 atoms): 288 s on 8 vCPUs (AMD EPYC).", "vibrations by B3LYP-D4 in C-PCM water, in PySCF, 3 runs (15 to 17 atoms): 160 to 254 s each on 16 vCPUs (AMD EPYC).", "relaxation of the lowest candidates by B3LYP-D4 in C-PCM water, in PySCF, 6 runs (2 to 17 atoms): 12 to 290 s each on 4 vCPUs (AMD EPYC).", "def2-TZVPD single points in PySCF, in four functionals in SMD water, and in ωB97M-V also in C-PCM and a vacuum, 6 runs (2 to 17 atoms): 11 to 378 s each on 4 vCPUs (AMD EPYC).", "search by a learned potential (OrbMol-v2) plus a model of solvation, 3 runs (2 to 9 atoms): 11 to 213 s each on 4 vCPUs (AMD EPYC).", "vibrations by B3LYP-D4 in C-PCM water, in PySCF, 3 runs (2 to 9 atoms): 7 to 149 s each on 4 vCPUs (AMD EPYC, Intel Xeon)."]}